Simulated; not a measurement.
{"formula": "Li2TiGeO5", "space_group": "P4/nmm", "property": "electronic permittivity and Born charges", "method": {"name": "HSE06 perturbation theory, with the ions held, on the structure from r²SCAN", "program": "dft", "known_error": "In our tests of HSE06 on 19 crystals without moments, the electronic permittivity was typically 2% from the measured one, and at worst 35% too low."}, "notes": ["The indices and the reflectance, at normal incidence, hold well below the gap and above the vibrations, and the polarisability is by Clausius and Mossotti's relation. A single permittivity is a mean over directions, and the single index and the reflectance follow from the mean electronic permittivity. The principal indices are listed lowest first, and the birefringence is their spread.", "Tensors have x along a and y in the plane of a and b, and a Born tensor is that of the atom at its site's listed position, with a row for each direction of the field. An element's sites are numbered in the structure's order.", "The remaining notes are on the crystal's structure and ground state.", "In a wide-gap oxide of Ti, V, Nb, Ta, Mo or W, the gap in r²SCAN is typically 0 to 15% below the measured edge of absorption, by our tests."], "caution": "Some of these results are doubtful; see the notes after them.", "values": {"electronic_permittivity": 3.31, "refractive_index": 1.82, "principal_refractive_indices": [1.782, 1.838, 1.838], "birefringence": 0.056, "reflectance_below_the_gap": 0.085, "electronic_polarisability_Å3_per_formula_unit": 10.0, "electronic_permittivity_tensor": [[3.38, 0, 0], [0, 3.38, 0], [0, 0, 3.18]], "born_charges_e": [{"site": "Li", "mean": 1.15, "tensor": [[1.05, 0.06, 0.07], [0.06, 1.05, 0.07], [0.05, 0.05, 1.34]]}, {"site": "Ti", "mean": 4.23, "tensor": [[4.52, 0, 0], [0, 4.52, 0], [0, 0, 3.64]]}, {"site": "Ge", "mean": 3.41, "tensor": [[3.91, 0, 0], [0, 3.91, 0], [0, 0, 2.4]]}, {"site": "O1", "mean": -1.79, "tensor": [[-1.13, 0, 0], [0, -1.13, 0], [0, 0, -3.13]]}, {"site": "O2", "mean": -2.03, "tensor": [[-1.45, 0, 0], [0, -3.25, -0.07], [0, -0.04, -1.4]]}]}, "structure": {"origin_choice": 2, "cell": {"a": 6.603, "c": 4.432}, "sites": [["Li", "4d", 0, 0, 0], ["Ti", "2c", 0.25, 0.25, 0.3914], ["Ge", "2b", 0.75, 0.25, 0.5], ["O", "2c", 0.25, 0.25, 0.7756], ["O", "8i", 0.25, 0.5367, 0.2662]], "relaxed_in": "r²SCAN", "starting_structure": "a calculated one from the Materials Project"}, "ground_state": {"method": "r²SCAN", "program": "dft", "energy_above_hull_meV_per_atom": 1, "magnetic_order": "none"}, "notes_on_the_results": {"notes": ["The structure's stability wasn't tested in HSE06. In r²SCAN a vibration at Γ is imaginary, at 65i cm⁻¹."]}, "run_times": {"this_property": ["HSE06 single point (18 atoms, 16 k-points): 12 s on 16 vCPUs (AMD EPYC).", "HSE06 DFPT permittivity and Born charges with their ground state (18 atoms, 16 k-points): 82 s on 16 vCPUs (Intel Xeon).", "Together these used 25 vCPU-minutes."]}}